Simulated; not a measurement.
{"formula": "ZnC2O4", "space_group": "P2_1/c", "property": "point defect", "of": {"defect": "N on O's site", "site": ["O", "4e", 0.2015, 0.2029, 0.8223]}, "method": {"name": "r²SCAN supercell at one k-point, searched from several starting structures in PBEsol, corrected for its size, and set against HSE06's band edges", "program": "VASP 6.6.1, with our DFT code for the band edges and the permittivity, and pydefect 0.10.1 for the correction", "known_error": "Twenty-four acceptors' levels were 0.26 eV from measured ones on average, and mostly too deep; formation energies were 0.5 eV off for Schottky and Frenkel pairs, nearly all in halides, and a like calculation of neutral oxygen vacancies was 0.8 eV off."}, "notes": ["The remaining notes are on the crystal's structure and ground state.", "The gap in r²SCAN is typically 20 to 30% too narrow, by our tests."], "caution": "Some of these results are doubtful; see the notes after them.", "values": {"host_band_gap_eV": 5.18, "stable_charges": [0, -1], "further_charges_may_be_stable": true, "transition_levels": [{"charges": "0/-1", "above_valence_band_eV": 1.84, "below_conduction_band_eV": 3.34}], "formation_energy_with_fermi_level_at_valence_band_top_eV": {"0": 3.21, "-1": 5.05}, "formation_energy_with_fermi_level_in_mid_gap_eV": 2.46, "growth_for_these_energies": {"favours_the_defect": "most", "chemical_potentials_from_elements_at_0_K_eV": {"N": -1.03, "O": -2.05}, "in_equilibrium_with": ["the phases into which the crystal would decompose, in its place", "elemental C", "N₂ gas at 1000 K and 1 bar", "solid CO₂ from the Materials Project"]}, "unpaired_electrons": {"0": 1, "-1": 0}, "capture_of_a_carrier": {"charge_before": 0, "captures": "electron", "zero_phonon_line_eV": 3.34, "relaxation_energy_eV": 1.11, "mean_phonon_energy_meV": 75, "huang_rhys_factor": 14.8, "classical_barrier_to_nonradiative_capture_eV": 1.11, "emission_peak_if_radiative_eV": 2.23, "emission_width_at_300_K_eV": 0.72}}, "structure": {"cell": {"a": 5.331, "b": 5.118, "c": 6.132, "beta": 119.68}, "sites": [["Zn", "2a", 0, 0, 0], ["C", "4e", 0.4554, 0.1182, 0.9101], ["O", "4e", 0.2015, 0.2029, 0.8223], ["O", "4e", 0.3574, 0.7099, 0.6351]], "relaxed_in": "r²SCAN", "starting_structure": "a calculated one from the Materials Project"}, "ground_state": {"method": "r²SCAN", "program": "our DFT code", "energy_above_hull_meV_per_atom": 81, "magnetic_order": "none"}, "notes_on_the_results": {"notes": ["Charges from +1 to −1 were calculated, in a supercell of 84 atoms whose images lie 10.2 Å apart. There, at one mean-value k-point, away from Γ, VASP relaxed ten defect structures with PBEsol, and then, with r²SCAN, the best at each charge that the defect held. A relaxation stops, often at its first step in the second functional, once it is predicted to gain under 4 meV more in the first or 8 meV in the second, and that gain is counted. One that runs out of steps may have up to 50 meV left. The size correction (after Kumagai and Oba) uses a static permittivity of 7 to 24 by axis. Of two sites it is on the one that is lowest at a charge of −1, by 0.31 eV in PBEsol. Its other charges were started only there, and on another site its levels may differ.", "Aligned by the mean electrostatic potential, HSE06's valence-band top lies 0.97 eV below r²SCAN's, and its conduction-band bottom 0.52 eV above r²SCAN's, whose gap is 3.69 eV with the supercell's settings. Unless it is said below, a deep level stays put while those edges move, so its depth changes by that edge's shift.", "At a charge of −1, it has 1 C at 1.28 Å, where O had 1 C at 1.26 Å. At a charge of 0, with one unpaired electron and 53% of the atoms' spin on one N, it has 1 C at 1.28 Å, where O had 1 C at 1.26 Å. At a charge of +1, it has 1 C at 1.27 Å, where O had 1 C at 1.26 Å.", "These energies put the crystal 81 meV per atom above its competing phases of other formulas, so it is taken as level with them, which narrows the chemical potentials' range or fixes them.", "At a charge of 0 the defect can capture an electron from the conduction-band bottom, which frees 3.34 eV. The atoms then move, by 3.2 amu^½ Å in mass-weighted distance, and give 1.11 eV to phonons, so the emission peaks at 2.23 eV. Of that relaxation, 0.51 eV is the correction for the cell's size, mostly for the ions' polarisation beyond it. The motion and its forces are only those within the cell. By the forces that set off that motion, the phonons' mean energy is 75 meV, and so the Huang–Rhys factor is 15. That makes the band 0.68 eV wide at half its height in the cold, and 0.72 eV at 300 K. The two states' parabolas cross 1.1 eV up, which is the classical barrier to capture without light. Any error in HSE06's gap passes into these energies. Stiff modes rule the phonons' mean energy, so the Huang–Rhys factor is a lower bound. The electron is taken from its band's edge, though by this method it first traps itself in this crystal, by 1.29 eV, which would lower the zero-phonon line by as much. In our tests in GaN, this method's emission peaks were 0.15 to 0.9 eV too low.", "At a charge of +1, but for the move of the valence-band top to HSE06's, holes are bound hardly more deeply than in the perfect crystal, if at all, and may lie on the host. So that charge isn't counted. Whether a charge more positive than 0 is stable isn't known, since that turns on an energy that this method can't give.", "These numbers aren't settled, and are only for information. With the Fermi level at the valence-band top, the formation energy came out at 2.62 eV at a charge of +1. Counted from the valence-band top, the runs put the level (+1/0) at 0.59 eV.", "N₂ and O₂ are taken as no richer than at 1000 K and 1 bar, and all else is at 0 K. With the Fermi level less than 0.13 eV below the conduction-band bottom its energy is below zero, so it would form until it had pushed the Fermi level back. No growth is in equilibrium with so unstable a crystal. Its own atoms' chemical potentials are on average 0.08 eV higher than those that are used, and one element's may be many times that, which would shift the formation energies, but not the levels.", "Only the nearest neighbours are listed, so longer bonds may be left out. HSE06 often makes so wide a gap too narrow, by a few tenths of an eV or, in the widest, by over 2 eV, so levels may lie further from one edge or both than is given, and one just inside the true gap may be missed. The edges' error also passes into the formation energies of charged states, and of those with a shallow or localised carrier."]}, "run_times": {"this_property": ["Our DFT code, r²SCAN single point (14 atoms, 72 k-points): 7 s on 4 vCPUs (AMD EPYC).", "Our DFT code, HSE06 single point with band energies (14 atoms, 36 k-points, bands at 1 k-point): 26 s on 16 vCPUs (AMD EPYC).", "Our DFT code, r²SCAN single point with band energies (14 atoms, 144 k-points, bands at 4 k-points): 10 s on 4 vCPUs (AMD EPYC).", "Our DFT code, r²SCAN DFPT Γ-point phonons, permittivity and Born charges with their ground state (14 atoms, 72 k-points, further k-points of its own for the field's response): 23 s on 16 vCPUs (AMD EPYC).", "pydefect, finite-size charge corrections, 11 runs: 2 to 3 s each on 4 vCPUs, summing to 27 s.", "Its runs, timed or not, include those on the perfect crystal, and any on an element, but not those behind its hull of competing phases."]}}